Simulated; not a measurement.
{"formula": "Na3PmEr2S6", "space_group": "C2/m", "property": "effective masses", "method": {"name": "r²SCAN without spin–orbit coupling or phonons, as the bare bands' conductivity masses, averaged over each edge's carriers at 300 K", "program": "Our DFT code and BoltzTraP2 26.3.1", "known_error": "We have no test with 4f electrons in the core, and in our tests against HSE06 with spin–orbit coupling, r²SCAN's mean masses were 8% off for the electrons of 12 semiconductors and 13% off for the holes of nine, which were mostly too light."}, "notes": ["A carrier's mass is the harmonic mean over directions.", "The distance to the next band is the least at one k-point, among the states within 0.1 eV of the edge.", "Real 4f levels, which are left out, can lie within the gap, and then take the place of a band edge.", "Coordinates of k are in the reciprocal axes of the conventional cell.", "The remaining notes are on the crystal's structure and ground state.", "Pm and Er are calculated as trivalent, with their 4f electrons held in the core, so those moments and levels are left out. Their PAW files are pslibrary's, regenerated with an added f projector that was set by agreement with VASP.", "The gap in r²SCAN is usually too narrow, but the 4f levels that are left out, above all Pr's and Tb's, can really lie inside a wide gap, and make the real one narrower still."], "values": {"electron_mass_mₑ": 0.55, "electron_masses_by_direction_mₑ": {"along a": 0.49, "along b": 0.5, "normal to the ab plane": 0.72}, "electron_density_of_states_mass_mₑ": 1.4, "effective_density_of_conduction_states_at_300_K_per_cm3": 4.1e+19, "conduction_bottom_at": "zone-boundary point k = (0, 1, 0)", "distance_to_the_next_conduction_band_eV": 0.4, "hole_mass_mₑ": 1.1, "hole_masses_by_direction_mₑ": {"along b": 0.88, "along a": 0.89, "normal to the ab plane": 2.1}, "hole_density_of_states_mass_mₑ": 2.2, "effective_density_of_valence_states_at_300_K_per_cm3": 8e+19, "valence_top_at": "Γ", "distance_to_the_next_valence_band_eV": 0.0}, "structure": {"cell": {"a": 6.904, "b": 11.958, "c": 7.01, "beta": 109.2}, "sites": [["Na", "2a", 0, 0, 0], ["Na", "4g", 0, 0.3339, 0], ["Pm", "2d", 0, 0.5, 0.5], ["Er", "4h", 0, 0.1668, 0.5], ["S", "4i", 0.2337, 0, 0.7293], ["S", "8j", 0.2477, 0.3287, 0.7284]], "relaxed_in": "r²SCAN", "starting_structure": "a calculated one from the Alexandria database"}, "ground_state": {"method": "r²SCAN", "program": "our DFT code", "energy_above_hull_meV_per_atom": 4, "magnetic_order_without_4f_moments": "none"}, "notes_on_the_results": {"notes": ["Two bands meet at the valence top, to within 5 meV."]}, "run_times": {"this_property": ["Our DFT code, r²SCAN single point with band energies, 6 runs (12 atoms, 32 k-points): from 9 s (bands at 64 k-points) to 20 s (bands at 299 k-points) on 16 vCPUs (Intel Xeon), summing to 91 s.", "BoltzTraP2, band interpolation and Boltzmann transport (12 atoms, 5 bands, 705 irreducible k-points): 25 s on 4 vCPUs (AMD EPYC).", "Together these used 26 vCPU-minutes."]}}